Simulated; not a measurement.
{"formula": "NbSe3", "space_group": "Cmcm", "property": "optical response and colour of a metal", "method": {"name": "r²SCAN+rVV10", "program": "dft", "known_error": "In our tests on 21 metals, its reflectance near 633 nm missed the measured one by 4 percentage points in the median, but by 19 to 28 in copper, TiN and AuAl₂, and in an earlier test by 38 in VN."}, "notes": ["The spectrum is that of independent particles, without local fields or spin–orbit coupling. The free electrons' damping isn't calculated, but taken as 0.1 eV. The transitions between bands are smeared by 0.1 eV, and their lifetimes, which would smooth peaks and dips, are left out.", "Local fields would change ε most for light polarised perpendicular to its layers.", "The lowest plasmon is taken as the first energy at which ε₁ rises through zero with an ε₂ under 2, or under 5 if that zero is sharp. The strongest peak of energy loss can lie far higher. Over 8 eV ε₁ often grazes zero, so the plasmon can be many eV wide, and another zero could have counted. Its energy hasn't been tested against measurement."], "structure": {"cell": {"a": 5.287, "b": 18.77, "c": 3.48}, "sites": [["Nb", "4c", 0, 0.1679, 0.25], ["Se", "4c", 0, 0.7257, 0.25], ["Se", "8g", 0.2415, 0.9136, 0.25]], "relaxed_in": "r²SCAN+rVV10", "starting_structure": "a calculated one from the Alexandria database"}, "values": {"unscreened_plasma_energy_of_free_electrons_eV": 4.61, "least_unscreened_plasma_energy_over_polarisations_eV": 1.79, "polarisation_of_plasmon_and_onset": "along a", "lowest_plasmon_eV": 19.98, "interband_onset_eV": null, "reflectance_percent": {"450 nm": 36, "550 nm": 35, "633 nm": 40, "650 nm": 41}, "permittivity_at_633_nm": {"ε1": 4.6, "ε2": 5.3}, "dip_in_reflectance": {"wavelength_nm": 500, "reflectance_percent": 31}, "interband_ε2": {"0.5 eV": 17, "0.75 eV": 9.3, "1 eV": 9.4, "1.25 eV": 6.7, "1.5 eV": 6.9, "2 eV": 5.0, "3 eV": 10, "5 eV": 10}, "colour_CIELAB": {"L*": 66, "a*": 7, "b*": 0, "C*": 7}, "sunlight_absorbed_by_an_opaque_piece_percent": 57, "daylight_through_a_10_nm_film_percent": 49, "width_of_hyperbolic_range_eV": 0.57, "absorption_of_a_small_sphere_in_water_um2_per_um3": {"400 to 700 nm": 11, "700 to 1350 nm": 5.4}, "mean_interband_ε2_from_800_to_2500_nm": 8.6}, "measured": ["Measured on NbSe3 (P21/m): plasma energy 1.15 eV (along chain direction)."], "ground_state": {"method": "r²SCAN+rVV10", "program": "dft", "energy_above_hull_meV_per_atom": 33, "magnetic_order": "none"}, "notes_on_the_results": {"notes": ["A reflectance is a flat surface's at normal incidence, and the colour is that of its mirror reflection in daylight. They and ε are means over polarisations. The film is free-standing, and the sunlight is AM1.5G. The sphere is far smaller than the wavelength, and a value for a range is a mean over photon energy. The dip is the lowest clear local minimum from 390 to 750 nm, and its place is only rough.", "The crystal is so anisotropic that the film is calculated from the whole tensor of ε, and not from its mean. The film's value is the daylight that passes through flat grains which are much wider than the wavelength, averaged over all their orientations, for unpolarised light that falls face on. A single crystal 10 nm thick would pass 45 to 53%, depending on its orientation. A film whose grains are far smaller than its thickness would pass 50%, by Bruggeman's effective medium. We haven't tested either model of the grains against a measured film, and grains of a size between them can give a value outside both.", "The free electrons' plasma energy is 4.61 eV (7.1 along a, 1.8 along b and 3.1 along c). The plasmon is given for light polarised along a, where the crystal conducts best. That polarisation's ε₁ first rises through zero at 2.34 eV, but with an ε₂ of 5.7 that is too damped to count as a plasmon. The lowest zero that is sharp, or has little loss, is the plasmon at 19.98 eV.", "Up to 8 eV, the mean ε₂ of the transitions between bands has a local peak of 17 at 3.9 eV. For light polarised along a, the ε₂ of the transitions between bands is already over 1 at 0.3 eV, the lowest energy that is looked at, so no onset is given. A clear window, in which it stays under 1 just above the plasmon, is looked for only where the plasmon lies under 5 eV.", "At 633 nm, by axis, ε is −6.4 + 7.7i along a, 11 + 4.1i along b and 9.0 + 4.1i along c. Depending on the polarisation, it reflects 61% along a, 31% along b and 28% along c, a contrast of 33 points.", "Between 0.5 and 5 eV, a small sphere of it in water absorbs with its most prominent peak at 2.25 eV, where its cross-section for each volume is 15 μm² per μm³ and ε is −1.7 + 6.2i for the polarisation that absorbs most. By 5 eV that cross-section has risen further, to 49. The sphere's plasmon needs ε₁ near −3.5 and a small ε₂.", "From 0.92 eV to 1.49 eV the crystal is hyperbolic: ε₁ is negative for one polarisation and positive for another, and in both larger in size than ε₂. The loss matters least at 1.26 eV, where ε is −26 + 11i along a, 7.9 + 3.4i along b and 6.1 + 8.5i along c. Its lower end is set by the positive ε₁, and just beyond it ε is 5.2 + 5.2i along b. Its upper end is set by the negative ε₁, and just beyond it ε is −14 + 14i along a. The next widest such range is from 1.59 to 1.87 eV.", "The remaining notes are on the crystal's structure and ground state.", "The crystal lies 33 meV per atom above another structure of this formula, a measured one (COD 1009037) in space group P2_1/m."]}, "run_times": {"this_property": ["r²SCAN+rVV10 single point with independent-particle optics (8 atoms, 352 k-points, 176-point k-mesh for the optics, 123 bands, k·p interpolation between the k-points): 1.7 min on 4 vCPUs (AMD EPYC)."]}}